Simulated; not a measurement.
{"formula": "Zr3SiO8", "space_group": "I-42m", "property": "thermal expansion", "method": {"name": "the quasi-harmonic approximation to first order (Grüneisen's relation), by finite displacements in r²SCAN", "program": "The DFT code for the forces and stresses, with our own scripts for the phonons and their sums", "known_error": "In our test of r²SCAN on 31 insulators without moments, mostly simple and all bonded in three dimensions, which left out unsettled results, the mean coefficient near 300 K was typically 9% from the measured one, and nine in ten were within 20%."}, "notes": ["Wavevectors q are in the reciprocal axes of the conventional cell.", "The remaining notes are on the crystal's structure and ground state.", "The gap in r²SCAN is typically 20 to 30% too narrow, by our tests."], "caution": "Some of these results are doubtful; see the notes after them.", "values": {"mean_linear_expansion_at_300_K_1e-6_per_K": null}, "structure": {"cell": {"a": 4.966, "c": 10.455}, "sites": [["Zr", "2a", 0, 0, 0], ["Zr", "4d", 0, 0.5, 0.25], ["Si", "2b", 0, 0, 0.5], ["O", "8i", 0.1893, 0.1893, 0.1613], ["O", "8i", 0.201, 0.201, 0.4161]], "relaxed_in": "r²SCAN", "starting_structure": "a calculated one from the Open Quantum Materials Database"}, "ground_state": {"method": "r²SCAN", "program": "dft", "energy_above_hull_meV_per_atom": 47, "magnetic_order": "none"}, "notes_on_the_results": {"notes": ["The expansion isn't settled, since its modes vary too much over the zone: a set of wavevectors and a finer one give mean linear coefficients of 5.9 and 8.7 × 10⁻⁶/K, and differ by up to 2.9 along an axis. Also, at the wavevectors that were sampled some modes change so steeply with strain that by 300 K the terms which this first-order theory leaves out are large. The mode most at fault lies at 16 cm⁻¹, with 63% of its kinetic energy on Zr, and has a Grüneisen parameter of 27.9. Taken at face value it gives a mean linear coefficient of 8.7 × 10⁻⁶/K. The numbers that follow may be far off, and aren't counted as results. The phonons are frozen waves at 3 special wavevectors, in supercells of up to 48 atoms, with the crystal pulled and pushed by up to 0.8%. As a check, a set that samples the zone more coarsely (one special wavevector, in a supercell of 24 atoms) gives a mean coefficient of 5.9 × 10⁻⁶/K and a mean Grüneisen parameter of 1.45, both at 300 K. Along an axis the two sets' coefficients differ by up to 2.9 × 10⁻⁶/K. Both sets were chosen from the lattice alone, since none of the learned potentials could guide the choice.", "At 300 K the mean linear coefficient is 8.7 × 10⁻⁶/K: 7.5 across c and 11.0 along c. The mean coefficient is 7.4 at 200 K, 9.4 at 400 K, 9.8 at 500 K, 10.2 at 700 K, 10.5 at 1000 K and 10.6 at 1300 K, and averages 10.0 from 300 to 1000 K. The modes and the stiffness are kept as at 0 K, so above 300 K a real crystal's coefficient usually rises further than these do. At 100 K these wavevectors give 5.2, which may be far off, since they stand poorly for the lowest modes.", "At 300 K the coefficient is the mean Grüneisen parameter, 2.12, times the heat capacity, 2.72 J/(K cm³), over three times the bulk modulus, 221.1 GPa by Reuss's bound, all at the volume that zero-point motion gives at 0 K. The first two multiply to the thermal pressure coefficient, by which the pressure rises at fixed volume: 5.77 MPa/K. The full quasi-harmonic approximation, which lets the crystal soften as it swells, gives 11.6 × 10⁻⁶/K, which differs by over 15%, and so isn't counted as a result. In our test on alkali halides it was 30 to 60% above measurement in PBEsol, and 10 to 25% in r²SCAN, while the first-order value was within 10% in both. Here the full approximation takes each frequency as a straight line in the strain. In our test on seven cubic crystals, a fifth to a third of its rise over the first-order value came from that simplification.", "The lowest third of the modes, at 185 cm⁻¹ on average and with 56% of their kinetic energy on Zr, have a Grüneisen parameter of 3.34, and add 6.0 × 10⁻⁶/K to the mean coefficient. For the middle third (390 cm⁻¹, 76% on O) those are 1.10 and 1.6, and for the highest (682 cm⁻¹, 85% on O) 1.30 and 1.1. In the coarser set of wavevectors the parameters differ from these by up to 1.54, and the frequencies by up to 5%. No mode at these wavevectors has a negative Grüneisen parameter.", "If the cell were held, the thermal pressure would grow by 5.83 across c and 5.69 along c, in MPa/K. The compliances that turn that into strain, at the volume of 0 K, are S₁₁ + S₁₂ = 2.03, S₁₃ = −0.76 and S₃₃ = 3.49 per TPa.", "Zero-point motion changes the static crystal's volume by +0.65%, and warming to 300 K by a further +0.54%, which makes 10.87 Å³ per atom. That takes the bulk modulus from the static crystal's 226.7 GPa to 216.5. The heat capacity at 300 K is 17.7 J/(K·mol of atoms) at constant volume, and 18.0 at constant pressure.", "The calculated modes' frequencies follow, in cm⁻¹ at the volume of 0 K, with each one's Grüneisen parameter under an even pressure in brackets. At q = (0, 0, 1/2), which stands for 25.0% of the zone: 2 × 13 (35), 97 (6.99), 122 (2.40), 2 × 127 (2.14), 2 × 217 (0.41), 244 (1.03), 2 × 258 (2.18), 282 (1.29), 300 (1.95), 2 × 301 (0.76), 355 (0.13), 2 × 362 (1.45), 383 (0.58), 393 (0.32), 405 (1.20), 2 × 482 (1.57), 2 × 529 (1.31), 553 (0.89), 2 × 572 (1.61), 575 (1.63), 660 (1.52), 704 (1.36), 716 (1.09), 808 (0.86), 2 × 843 (0.97), 865 (1.03). At q = (1/2, 0, 0), which stands for 50.0% of the zone: 84 (3.59), 110 (2.92), 132 (2.85), 159 (1.82), 184 (1.50), 199 (0.38), 219 (0.97), 222 (1.54), 228 (1.22), 243 (1.42), 247 (2.20), 267 (1.92), 291 (1.09), 304 (0.93), 305 (1.58), 336 (0.70), 349 (0.95), 353 (1.01), 380 (0.80), 388 (0.88), 445 (1.17), 492 (0.97), 510 (1.12), 517 (1.91), 524 (1.19), 535 (1.51), 557 (1.56), 579 (1.58), 581 (1.31), 623 (1.57), 670 (1.25), 718 (1.13), 811 (0.86), 823 (1.06), 851 (0.97), 909 (0.84). At q = (1/2, 1/2, 1/2), which stands for 25.0% of the zone: 100 (2.99), 107 (1.80), 2 × 141 (2.24), 177 (1.07), 2 × 204 (1.08), 214 (1.90), 2 × 223 (1.29), 270 (1.43), 293 (0.93), 2 × 294 (0.83), 326 (1.56), 2 × 348 (1.95), 359 (0.45), 381 (1.00), 395 (0.77), 454 (1.03), 2 × 496 (1.48), 531 (1.10), 537 (1.86), 556 (1.83), 559 (1.83), 2 × 569 (1.05), 624 (1.35), 2 × 667 (1.17), 807 (0.83), 837 (1.01), 2 × 866 (0.94).", "In DFT the crystal has no imaginary mode at the wavevectors that were calculated for these numbers, at the volume that it has at rest. But in the learned potentials PET-OMAD, PET-MAD and PET-OMat, which relax the structure in place of DFT, the crystal has modes that are very soft or change very steeply with strain in PET-OMAD and PET-MAD, and has an imaginary mode of 45i cm⁻¹ at rest or under a slight strain in PET-OMat. None of the distortions that DFT tried, which a separate search in learned potentials chose and which were frozen in with nothing relaxed, lowers its energy by as much as 0.3 meV per atom. If it has a very soft mode after all, so few wavevectors miss what that adds. Left out are defects, melting and other changes of phase, and any anharmonicity beyond the modes' shift with strain.", "A separate calculation of its harmonic spectrum, by frozen waves, found no imaginary mode at its own wavevectors."]}, "run_times": {"this_property": ["The learned potential PET-OMAD, relaxation, and quasi-harmonic phonons in supercells (12-atom unit cell): 2.2 min on 4 vCPUs (AMD EPYC).", "The learned potential PET-MAD, relaxation, and quasi-harmonic phonons in supercells (12-atom unit cell): 2.9 min on 4 vCPUs (AMD EPYC).", "The learned potential PET-OMat, relaxation, and quasi-harmonic phonons in supercells (12-atom unit cell): 2.0 min on 4 vCPUs (AMD EPYC).", "The learned potential PET-MAD, search for soft phonons and shears in small supercells, with nothing relaxed (12-atom unit cell, 4 irreducible q-points): 41 s on 4 vCPUs (AMD EPYC).", "The learned potential PET-OMat, search for soft phonons and shears in small supercells, with nothing relaxed (12-atom unit cell, 4 irreducible q-points): 29 s on 4 vCPUs (AMD EPYC).", "r²SCAN single point, 2 runs (24 atoms, 144 k-points): 19 to 66 s each on 4 vCPUs (Intel Xeon).", "r²SCAN single point, 136 runs: from 6 s (12 atoms, 200 k-points) to 3.1 min (48 atoms, 20 k-points) on 4 vCPUs, summing to 79 min.", "r²SCAN single point, 46 runs: from 7 s (48 atoms, 20 k-points) to 20 s (48 atoms, 24 k-points) on 16 vCPUs, summing to 9.9 min.", "r²SCAN single point (24 atoms, 40 k-points): 2 s on one H100 GPU.", "Together these used 8.6 vCPU-hours and 2 s of an H100."]}}